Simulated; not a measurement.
{"formula": "Ba8RhAu2Zn", "space_group": "P2/m", "property": "orbital make-up of the electronic states", "method": {"name": "r²SCAN, with Löwdin's projections of the states", "program": "our DFT code", "known_error": "In our tests on 61 crystals, our DFT code and VASP agreed within 0.05 eV on a centre and 1 point on a share nine times in ten, but another choice of orbitals often changes a share by 10 to 60% of itself, and typically moves a centre by 0.1 eV, or by 0.3 for an early metal's d and 0.7 for a metal's p."}, "notes": ["Our DFT code projects the states on free atoms' orbitals, made orthogonal by Löwdin's method, and our own script averages over energy, so counts and shares are approximate.", "The values leave out spin–orbit coupling."], "caution": "The crystal's structure or ground state is in some doubt; see the notes after the results.", "values": {"filled_shells": null, "shares_at_the_fermi_level_percent": null}, "structure": {"cell": {"a": 7.654, "b": 9.739, "c": 7.723, "beta": 90.78}, "sites": [["Ba", "2m", 0.2737, 0, 0.7027], ["Ba", "2n", 0.2931, 0.5, 0.6839], ["Ba", "4o", 0.2049, 0.2277, 0.1842], ["Rh", "1a", 0, 0, 0], ["Au", "2l", 0.5, 0.2453, 0.5], ["Zn", "1b", 0, 0.5, 0]], "relaxed_in": "r²SCAN", "starting_structure": "a calculated one from the Alexandria database"}, "ground_state": {"method": "r²SCAN", "program": "our DFT code", "energy_above_hull_meV_per_atom": 44, "magnetic_order": "antiferromagnetic"}, "notes_on_the_results": {"notes": ["A run for this analysis departs from the ground state's: a moment differs by 0.17 μB. So one of the two isn't converged, or they are in different states. For that reason its figures, which follow, don't count as the crystal's values. Filled states per atom, of the shells that this analysis covers, with their centre, and in brackets their mean energies around the 10% and the 90% mark: Ba 5p, 6.0 electrons at −14.46 eV (−14.79 to −14.22); Rh 4d, 9.1 electrons at −1.88 eV (−2.01 to −1.69); Au 5d, 9.9 electrons at −4.86 eV (−4.93 to −4.79); Zn 3d, 10.0 electrons at −7.46 eV (−7.50 to −7.44). Energies are from the Fermi level, and states are counted down to −12 eV, or −17 for Ba 5p and Zn 3d. A shell may have gaps between its marks, and a little weight in a distant band can pull either one far out.", "A run for this analysis departs from the ground state's: a moment differs by 0.17 μB. So one of the two isn't converged, or they are in different states. For that reason its figures, which follow, don't count as the crystal's values. States at the Fermi level, per eV and per atom of each element: Ba 5d 0.643, Rh 4d 0.102, Au 5d 0.018 and Zn 3d 0.002. So the states there are 65% Ba 5d, 1% Rh 4d and 34% in other orbitals. The d shell of Ba is wide enough to take in part of its neighbours' states, so its share can be too high. All the states, of both spins, per eV and atom: 0.662 at the Fermi level. Below it they average 0.645 over 0.3 eV and 0.612 over 1.5 eV, and above it 0.943 and 1.425. Within 1.5 eV of the Fermi level, and averaged over about 0.1 eV, that density is highest (2.02) at +0.80 eV. Unaveraged, it is under 0.002, as in a gap or a very light band, from about −1.53 to −1.33 eV.", "The remaining notes are on the crystal's structure and ground state.", "DFT often gives a metal weak moments that the real one lacks, so this one's may not be real."]}, "run_times": {"this_property": ["Our DFT code, r²SCAN single point with density of states, 8 runs (24 atoms, 315-point k-mesh for the density of states, spin-polarised): from 4.6 min (60 k-points) to 39 min (168 k-points) on 16 vCPUs, summing to 2.4 h.", "Of these, the runs added for the analysis of the shells (methods run: r²SCAN) used 21 vCPU-hours.", "Of these, the runs added for the analysis of the Fermi level (methods run: r²SCAN) used 17 vCPU-hours.", "A calculation may also rest on runs that weren't added for it."]}}